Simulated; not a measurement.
{"formula": "Ni5Pt6Sn", "space_group": "Immm", "property": "magnetic moments under pressure", "method": {"name": "r²SCAN, from cells of slightly less and more volume with the shape and atoms relaxed, at 0 K", "program": "dft", "known_error": "In our tests of r²SCAN on three strongly magnetic metals, the net moment's fall with pressure was within 12% of the measured one in two of them, but three times too small in YFe₂, and in 29 crystals whose d ln m/d ln V was 1 or more, another meta-GGA found no magnetic order in half, and typically differed by a factor of two in the rest."}, "notes": ["The values leave out spin–orbit coupling.", "The remaining notes are on the crystal's structure and ground state.", "r²SCAN can give a metal moments that are too large, or that the real one lacks, and can choose the wrong order."], "caution": "Some of these results are doubtful; see the notes after them.", "structure": {"cell": {"a": 3.921, "b": 7.227, "c": 11.705}, "sites": [["Ni", "2a", 0, 0, 0], ["Ni", "4i", 0, 0, 0.3322], ["Ni", "4j", 0.5, 0, 0.1709], ["Pt", "4h", 0, 0.2683, 0.5], ["Pt", "8l", 0, 0.242, 0.1696], ["Sn", "2d", 0.5, 0, 0.5]], "relaxed_in": "r²SCAN", "starting_structure": "a calculated one from the Alexandria database"}, "values": {"log_moment_slope_with_log_volume": 1.44, "hydrostatic_bulk_modulus_GPa": 209}, "ground_state": {"method": "r²SCAN", "program": "dft", "energy_above_hull_meV_per_atom": 27, "magnetic_order": "ferromagnetic"}, "notes_on_the_results": {"notes": ["With 2% less and more volume (steps of 0.02 in ln V), and the shape and atoms relaxed, in the same magnetic order, the pressure changes by +4.57 and −3.78 GPa, which is a bulk modulus of 209 GPa. Each 1% of volume changes a by 0.28%, b by 0.37% and c by 0.35%.", "The integral of the spin density's size, which is 0.56 μB per atom, changes by −2.68% when squeezed and by +3.07% when stretched, so d ln m/d ln V is 1.44. The net moment changes by −0.135 and +0.137 μB per formula unit.", "Its elastic constants didn't settle whether the structure is mechanically stable, and these results are for it with its symmetry kept."]}, "run_times": {"this_property": ["r²SCAN relaxation in a fixed cell, 8 runs (12 atoms, 540 k-points, spin-polarised): from 26 s (3 steps) to 3.8 min (7 steps) on 16 vCPUs, summing to 13 min."]}}